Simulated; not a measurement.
{"series": "A molecule breaks one of a surface atom's bonds (the etchant: HBr; the proton's relay: none; the surface: Si(100)-(2×1), with one Br on each dimer atom; the site: 1; the atom's end groups at first: Br; the kind of bond: one to the solid; the earlier steps' gas: HBr)", "what_changes": "the number of earlier steps on that atom, and where an atom has unlike bonds the one that breaks", "about": "These values are gathered from the members' own records, and the series may have further members that aren't given here. A pair of members is compared in the methods that have both. The methods disagree on it if two put it in opposite orders, each by more than any stated margin, and it's otherwise too close to tell if one is within that margin. Signs are counted likewise. A percentage is null where the mean size is within the margin. Agreement between methods doesn't show that they're right.", "quantities": [{"quantity": "the barrier from the lowest earlier minimum on the surface to the saddle, in eV", "methods_and_checks": [{"for": ["0, (*Si)₂(*SiBr)SiBr, bond to *Si (a back bond)", "0, (*Si)₂(*SiBr)SiBr, bond to *SiBr (a dimer bond)", "1, (*Si)₂SiBr₂, bond to *Si (a back bond)"], "about": "Plane-wave PAW DFT on slabs in the DFT code, with no zero-point terms. A learned potential proposed the structures, r²SCAN+rVV10 converged them, and any other method is a single point on those. Where 17 saddles from the same search were set against experiments, mostly for small molecules on silicon and metals, r²SCAN+rVV10's energy from the gas was off by 0.38 eV on average (70% of their mean size), and too low in 16. Against seven measured activation energies of eliminations from silanes, halodisilanes and germanes in the gas, r²SCAN+rVV10 with zero-point terms was off by 0.18 eV on average (8%), and missed our mark on the changes between like reactions (0.28 eV off, or about 100% of their mean size). On those molecules ωB97M-V (7%) and CCSD(T) (5%) met our marks. The highest step of one atom's removal didn't predict the measured activation energies of eight whole etches of Si and SiO₂, and missed our mark. Three of those, all by halogens or their atoms, had a stage for which no path to a stable product was found, and the other five were off by 0.8 eV on average (about 80%). RPBE has no dispersion term, so can put a state that dispersion binds, as it does a large adsorbed molecule, far too high. The methods' agreement is therefore also counted without it."}, {"for": ["2, (*Si)SiBr₃, bond to *Si (a back bond)"], "about": "Plane-wave PAW DFT on slabs in the DFT code, with no zero-point terms. A learned potential proposed the structures, r²SCAN+rVV10 converged them, and any other method is a single point on those. Where 17 saddles from the same search were set against experiments, mostly for small molecules on silicon and metals, r²SCAN+rVV10's energy from the gas was off by 0.38 eV on average (70% of their mean size), and too low in 16. Against seven measured activation energies of eliminations from silanes, halodisilanes and germanes in the gas, r²SCAN+rVV10 with zero-point terms was off by 0.18 eV on average (8%), and missed our mark on the changes between like reactions (0.28 eV off, or about 100% of their mean size). On those molecules ωB97M-V (7%) and CCSD(T) (5%) met our marks. The highest step of one atom's removal didn't predict the measured activation energies of eight whole etches of Si and SiO₂, and missed our mark. Three of those, all by halogens or their atoms, had a stage for which no path to a stable product was found, and the other five were off by 0.8 eV on average (about 80%). RPBE has no dispersion term, so can put a state that dispersion binds, as it does a large adsorbed molecule, far too high. The methods' agreement is therefore also counted without it. A value “on a cluster” is a hybrid's on the slab, corrected to the named method on a cluster that is cut from it, and so isn't independent of that hybrid's."}]}, {"quantity": "the largest rise on the whole way from the reactants to the products, any desorption included, in eV", "methods_and_checks": [{"for": ["0, (*Si)₂(*SiBr)SiBr, bond to *Si (a back bond)", "0, (*Si)₂(*SiBr)SiBr, bond to *SiBr (a dimer bond)", "1, (*Si)₂SiBr₂, bond to *Si (a back bond)"], "about": "Plane-wave PAW DFT on slabs in the DFT code, with no zero-point terms. A learned potential proposed the structures, r²SCAN+rVV10 converged them, and any other method is a single point on those. Where 17 saddles from the same search were set against experiments, mostly for small molecules on silicon and metals, r²SCAN+rVV10's energy from the gas was off by 0.38 eV on average (70% of their mean size), and too low in 16. Against seven measured activation energies of eliminations from silanes, halodisilanes and germanes in the gas, r²SCAN+rVV10 with zero-point terms was off by 0.18 eV on average (8%), and missed our mark on the changes between like reactions (0.28 eV off, or about 100% of their mean size). On those molecules ωB97M-V (7%) and CCSD(T) (5%) met our marks. The highest step of one atom's removal didn't predict the measured activation energies of eight whole etches of Si and SiO₂, and missed our mark. Three of those, all by halogens or their atoms, had a stage for which no path to a stable product was found, and the other five were off by 0.8 eV on average (about 80%). RPBE has no dispersion term, so can put a state that dispersion binds, as it does a large adsorbed molecule, far too high. The methods' agreement is therefore also counted without it."}, {"for": ["2, (*Si)SiBr₃, bond to *Si (a back bond)"], "about": "Plane-wave PAW DFT on slabs in the DFT code, with no zero-point terms. A learned potential proposed the structures, r²SCAN+rVV10 converged them, and any other method is a single point on those. Where 17 saddles from the same search were set against experiments, mostly for small molecules on silicon and metals, r²SCAN+rVV10's energy from the gas was off by 0.38 eV on average (70% of their mean size), and too low in 16. Against seven measured activation energies of eliminations from silanes, halodisilanes and germanes in the gas, r²SCAN+rVV10 with zero-point terms was off by 0.18 eV on average (8%), and missed our mark on the changes between like reactions (0.28 eV off, or about 100% of their mean size). On those molecules ωB97M-V (7%) and CCSD(T) (5%) met our marks. The highest step of one atom's removal didn't predict the measured activation energies of eight whole etches of Si and SiO₂, and missed our mark. Three of those, all by halogens or their atoms, had a stage for which no path to a stable product was found, and the other five were off by 0.8 eV on average (about 80%). RPBE has no dispersion term, so can put a state that dispersion binds, as it does a large adsorbed molecule, far too high. The methods' agreement is therefore also counted without it. A value “on a cluster” is a hybrid's on the slab, corrected to the named method on a cluster that is cut from it, and so isn't independent of that hybrid's."}]}, {"quantity": "the saddle's energy from the gas, in eV", "methods_and_checks": [{"for": ["0, (*Si)₂(*SiBr)SiBr, bond to *Si (a back bond)", "0, (*Si)₂(*SiBr)SiBr, bond to *SiBr (a dimer bond)", "1, (*Si)₂SiBr₂, bond to *Si (a back bond)"], "about": "Plane-wave PAW DFT on slabs in the DFT code, with no zero-point terms. A learned potential proposed the structures, r²SCAN+rVV10 converged them, and any other method is a single point on those. Where 17 saddles from the same search were set against experiments, mostly for small molecules on silicon and metals, r²SCAN+rVV10's energy from the gas was off by 0.38 eV on average (70% of their mean size), and too low in 16. Against seven measured activation energies of eliminations from silanes, halodisilanes and germanes in the gas, r²SCAN+rVV10 with zero-point terms was off by 0.18 eV on average (8%), and missed our mark on the changes between like reactions (0.28 eV off, or about 100% of their mean size). On those molecules ωB97M-V (7%) and CCSD(T) (5%) met our marks. The highest step of one atom's removal didn't predict the measured activation energies of eight whole etches of Si and SiO₂, and missed our mark. Three of those, all by halogens or their atoms, had a stage for which no path to a stable product was found, and the other five were off by 0.8 eV on average (about 80%). RPBE has no dispersion term, so can put a state that dispersion binds, as it does a large adsorbed molecule, far too high. The methods' agreement is therefore also counted without it."}, {"for": ["2, (*Si)SiBr₃, bond to *Si (a back bond)"], "about": "Plane-wave PAW DFT on slabs in the DFT code, with no zero-point terms. A learned potential proposed the structures, r²SCAN+rVV10 converged them, and any other method is a single point on those. Where 17 saddles from the same search were set against experiments, mostly for small molecules on silicon and metals, r²SCAN+rVV10's energy from the gas was off by 0.38 eV on average (70% of their mean size), and too low in 16. Against seven measured activation energies of eliminations from silanes, halodisilanes and germanes in the gas, r²SCAN+rVV10 with zero-point terms was off by 0.18 eV on average (8%), and missed our mark on the changes between like reactions (0.28 eV off, or about 100% of their mean size). On those molecules ωB97M-V (7%) and CCSD(T) (5%) met our marks. The highest step of one atom's removal didn't predict the measured activation energies of eight whole etches of Si and SiO₂, and missed our mark. Three of those, all by halogens or their atoms, had a stage for which no path to a stable product was found, and the other five were off by 0.8 eV on average (about 80%). RPBE has no dispersion term, so can put a state that dispersion binds, as it does a large adsorbed molecule, far too high. The methods' agreement is therefore also counted without it. A value “on a cluster” is a hybrid's on the slab, corrected to the named method on a cluster that is cut from it, and so isn't independent of that hybrid's."}]}, {"quantity": "the adsorption energy, in eV", "methods_and_checks": [{"for": ["0, (*Si)₂(*SiBr)SiBr, bond to *Si (a back bond)", "0, (*Si)₂(*SiBr)SiBr, bond to *SiBr (a dimer bond)", "1, (*Si)₂SiBr₂, bond to *Si (a back bond)"], "about": "Plane-wave PAW DFT on slabs in the DFT code, with no zero-point terms. A learned potential proposed the structures, r²SCAN+rVV10 converged them, and any other method is a single point on those. Where 17 saddles from the same search were set against experiments, mostly for small molecules on silicon and metals, r²SCAN+rVV10's energy from the gas was off by 0.38 eV on average (70% of their mean size), and too low in 16. Against seven measured activation energies of eliminations from silanes, halodisilanes and germanes in the gas, r²SCAN+rVV10 with zero-point terms was off by 0.18 eV on average (8%), and missed our mark on the changes between like reactions (0.28 eV off, or about 100% of their mean size). On those molecules ωB97M-V (7%) and CCSD(T) (5%) met our marks. The highest step of one atom's removal didn't predict the measured activation energies of eight whole etches of Si and SiO₂, and missed our mark. Three of those, all by halogens or their atoms, had a stage for which no path to a stable product was found, and the other five were off by 0.8 eV on average (about 80%). RPBE has no dispersion term, so can put a state that dispersion binds, as it does a large adsorbed molecule, far too high. The methods' agreement is therefore also counted without it."}, {"for": ["2, (*Si)SiBr₃, bond to *Si (a back bond)"], "about": "Plane-wave PAW DFT on slabs in the DFT code, with no zero-point terms. A learned potential proposed the structures, r²SCAN+rVV10 converged them, and any other method is a single point on those. Where 17 saddles from the same search were set against experiments, mostly for small molecules on silicon and metals, r²SCAN+rVV10's energy from the gas was off by 0.38 eV on average (70% of their mean size), and too low in 16. Against seven measured activation energies of eliminations from silanes, halodisilanes and germanes in the gas, r²SCAN+rVV10 with zero-point terms was off by 0.18 eV on average (8%), and missed our mark on the changes between like reactions (0.28 eV off, or about 100% of their mean size). On those molecules ωB97M-V (7%) and CCSD(T) (5%) met our marks. The highest step of one atom's removal didn't predict the measured activation energies of eight whole etches of Si and SiO₂, and missed our mark. Three of those, all by halogens or their atoms, had a stage for which no path to a stable product was found, and the other five were off by 0.8 eV on average (about 80%). RPBE has no dispersion term, so can put a state that dispersion binds, as it does a large adsorbed molecule, far too high. The methods' agreement is therefore also counted without it. A value “on a cluster” is a hybrid's on the slab, corrected to the named method on a cluster that is cut from it, and so isn't independent of that hybrid's."}], "members": [{"member": "0, (*Si)₂(*SiBr)SiBr, bond to *Si (a back bond)", "note": "Its own record lists a doubt.", "r²SCAN+rVV10": -0.21, "HSE06-D3(BJ)": -0.22, "rev-vdW-DF2": -0.17, "RPBE": 0.09, "ωB97M-V": -0.2}, {"member": "0, (*Si)₂(*SiBr)SiBr, bond to *SiBr (a dimer bond)", "r²SCAN+rVV10": -0.2, "HSE06-D3(BJ)": -0.23, "rev-vdW-DF2": -0.17, "RPBE": 0.06, "ωB97M-V": -0.21}, {"member": "1, (*Si)₂SiBr₂, bond to *Si (a back bond)", "note": "Its own record lists a doubt. Its layer is crowded, and the value includes that strain or its relief. ", "r²SCAN+rVV10": -0.24, "HSE06-D3(BJ)": -0.27, "rev-vdW-DF2": -0.22, "RPBE": 0.06, "ωB97M-V": -0.24}, {"member": "2, (*Si)SiBr₃, bond to *Si (a back bond)", "note": "Its own record lists a doubt. Earlier steps left its group in a pit, and the value includes the relief of any strain there. Its layer is crowded, and the value includes that strain or its relief.", "r²SCAN+rVV10": -0.19, "HSE06-D3(BJ)": -0.25, "rev-vdW-DF2": -0.19, "RPBE": 0.05, "ωB97M-V on a cluster": -0.22}], "agreement": {"margin": 0.03, "all methods but RPBE and ωB97M-V on a cluster": {"on_each_member's_sign": {"agree": 4, "disagree": 0}, "on_each_pair's_order": {"agree": 0, "disagree": 0, "too_close_to_tell": 6}}, "all methods": {"on_each_member's_sign": {"agree": 0, "disagree": 4}, "on_each_pair's_order": {"agree": 0, "disagree": 0, "too_close_to_tell": 6}}, "HSE06-D3(BJ) against r²SCAN+rVV10": {"on_each_member's_sign": {"agree": 4, "disagree": 0}, "on_each_pair's_order": {"agree": 1, "disagree": 0, "too_close_to_tell": 5}, "mean_difference": -0.0325, "mean_absolute_difference_as_percent_of_the_mean_size": 15.5, "mean_absolute_difference_in_changes_between_members_as_percent_of_their_mean_size": null}, "rev-vdW-DF2 against r²SCAN+rVV10": {"on_each_member's_sign": {"agree": 4, "disagree": 0}, "on_each_pair's_order": {"agree": 1, "disagree": 0, "too_close_to_tell": 5}, "mean_difference": 0.0225, "mean_absolute_difference_as_percent_of_the_mean_size": 10.7, "mean_absolute_difference_in_changes_between_members_as_percent_of_their_mean_size": null}, "ωB97M-V against r²SCAN+rVV10": {"on_each_member's_sign": {"agree": 3, "disagree": 0}, "on_each_pair's_order": {"agree": 0, "disagree": 0, "too_close_to_tell": 3}, "mean_difference": 0.0, "mean_absolute_difference_as_percent_of_the_mean_size": 3.1, "mean_absolute_difference_in_changes_between_members_as_percent_of_their_mean_size": null}, "RPBE against r²SCAN+rVV10": {"on_each_member's_sign": {"agree": 0, "disagree": 4}, "on_each_pair's_order": {"agree": 0, "disagree": 0, "too_close_to_tell": 6}, "mean_difference": 0.275, "mean_absolute_difference_as_percent_of_the_mean_size": 131.0, "mean_absolute_difference_in_changes_between_members_as_percent_of_their_mean_size": null}}}, {"quantity": "the reaction energy, in eV", "methods_and_checks": [{"for": ["0, (*Si)₂(*SiBr)SiBr, bond to *Si (a back bond)", "0, (*Si)₂(*SiBr)SiBr, bond to *SiBr (a dimer bond)", "1, (*Si)₂SiBr₂, bond to *Si (a back bond)"], "about": "Plane-wave PAW DFT on slabs in the DFT code, with no zero-point terms. A learned potential proposed the structures, r²SCAN+rVV10 converged them, and any other method is a single point on those. Where 17 saddles from the same search were set against experiments, mostly for small molecules on silicon and metals, r²SCAN+rVV10's energy from the gas was off by 0.38 eV on average (70% of their mean size), and too low in 16. Against seven measured activation energies of eliminations from silanes, halodisilanes and germanes in the gas, r²SCAN+rVV10 with zero-point terms was off by 0.18 eV on average (8%), and missed our mark on the changes between like reactions (0.28 eV off, or about 100% of their mean size). On those molecules ωB97M-V (7%) and CCSD(T) (5%) met our marks. The highest step of one atom's removal didn't predict the measured activation energies of eight whole etches of Si and SiO₂, and missed our mark. Three of those, all by halogens or their atoms, had a stage for which no path to a stable product was found, and the other five were off by 0.8 eV on average (about 80%). RPBE has no dispersion term, so can put a state that dispersion binds, as it does a large adsorbed molecule, far too high. The methods' agreement is therefore also counted without it."}, {"for": ["2, (*Si)SiBr₃, bond to *Si (a back bond)"], "about": "Plane-wave PAW DFT on slabs in the DFT code, with no zero-point terms. A learned potential proposed the structures, r²SCAN+rVV10 converged them, and any other method is a single point on those. Where 17 saddles from the same search were set against experiments, mostly for small molecules on silicon and metals, r²SCAN+rVV10's energy from the gas was off by 0.38 eV on average (70% of their mean size), and too low in 16. Against seven measured activation energies of eliminations from silanes, halodisilanes and germanes in the gas, r²SCAN+rVV10 with zero-point terms was off by 0.18 eV on average (8%), and missed our mark on the changes between like reactions (0.28 eV off, or about 100% of their mean size). On those molecules ωB97M-V (7%) and CCSD(T) (5%) met our marks. The highest step of one atom's removal didn't predict the measured activation energies of eight whole etches of Si and SiO₂, and missed our mark. Three of those, all by halogens or their atoms, had a stage for which no path to a stable product was found, and the other five were off by 0.8 eV on average (about 80%). RPBE has no dispersion term, so can put a state that dispersion binds, as it does a large adsorbed molecule, far too high. The methods' agreement is therefore also counted without it. A value “on a cluster” is a hybrid's on the slab, corrected to the named method on a cluster that is cut from it, and so isn't independent of that hybrid's."}], "members": [{"member": "0, (*Si)₂(*SiBr)SiBr, bond to *Si (a back bond)", "note": "Its own record lists a doubt.", "r²SCAN+rVV10": 0.54, "HSE06-D3(BJ)": 0.52, "rev-vdW-DF2": 0.56, "RPBE": 1.52, "ωB97M-V": 0.4}, {"member": "0, (*Si)₂(*SiBr)SiBr, bond to *SiBr (a dimer bond)", "note": "It's to the lowest product found. The path's own is +0.49 eV in r²SCAN+rVV10. ", "r²SCAN+rVV10": 0.27, "HSE06-D3(BJ)": 0.17, "rev-vdW-DF2": 0.32, "RPBE": 1.4, "ωB97M-V": 0.08}, {"member": "1, (*Si)₂SiBr₂, bond to *Si (a back bond)", "note": "Its own record lists a doubt. Its layer is crowded, and the value includes that strain or its relief. This value counts from a form of the surface 0.22 eV below the prepared one in r²SCAN+rVV10. In that form Si52's Br and H have traded places, and the value includes their changing back. ", "r²SCAN+rVV10": -0.03, "HSE06-D3(BJ)": -0.03, "rev-vdW-DF2": 0.07, "RPBE": 0.84, "ωB97M-V": -0.18}, {"member": "2, (*Si)SiBr₃, bond to *Si (a back bond)", "note": "Its own record lists a doubt. Earlier steps left its group in a pit, and the value includes the relief of any strain there. Its layer is crowded, and the value includes that strain or its relief.", "r²SCAN+rVV10": -2.28, "HSE06-D3(BJ)": -1.74, "rev-vdW-DF2": -2.16, "RPBE": -3.96, "ωB97M-V on a cluster": -1.93}], "agreement": {"margin": 0.03, "all methods but RPBE and ωB97M-V on a cluster": {"on_each_member's_sign": {"agree": 3, "disagree": 1}, "on_each_pair's_order": {"agree": 6, "disagree": 0}}, "all methods": {"on_each_member's_sign": {"agree": 3, "disagree": 1}, "on_each_pair's_order": {"agree": 6, "disagree": 0}}, "HSE06-D3(BJ) against r²SCAN+rVV10": {"on_each_member's_sign": {"agree": 3, "disagree": 0, "too_close_to_tell": 1}, "on_each_pair's_order": {"agree": 6, "disagree": 0}, "mean_difference": 0.105, "mean_absolute_difference_as_percent_of_the_mean_size": 21.2, "mean_absolute_difference_in_changes_between_members_as_percent_of_their_mean_size": 22.1}, "rev-vdW-DF2 against r²SCAN+rVV10": {"on_each_member's_sign": {"agree": 3, "disagree": 0, "too_close_to_tell": 1}, "on_each_pair's_order": {"agree": 6, "disagree": 0}, "mean_difference": 0.0725, "mean_absolute_difference_as_percent_of_the_mean_size": 9.3, "mean_absolute_difference_in_changes_between_members_as_percent_of_their_mean_size": 4.0}, "ωB97M-V against r²SCAN+rVV10": {"on_each_member's_sign": {"agree": 2, "disagree": 0, "too_close_to_tell": 1}, "on_each_pair's_order": {"agree": 3, "disagree": 0}, "mean_difference": -0.16, "mean_absolute_difference_as_percent_of_the_mean_size": 57.1, "mean_absolute_difference_in_changes_between_members_as_percent_of_their_mean_size": 8.8}, "RPBE against r²SCAN+rVV10": {"on_each_member's_sign": {"agree": 3, "disagree": 0, "too_close_to_tell": 1}, "on_each_pair's_order": {"agree": 6, "disagree": 0}, "mean_difference": 0.325, "mean_absolute_difference_as_percent_of_the_mean_size": 149.4, "mean_absolute_difference_in_changes_between_members_as_percent_of_their_mean_size": 97.5}}}]}